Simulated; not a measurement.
{"formula": "RbSrCuF6", "space_group": "Imma", "property": "effective masses", "method": {"name": "r²SCAN without spin–orbit coupling or phonons, as the bare bands' conductivity masses, averaged over each edge's carriers at 300 K", "program": "The DFT code and BoltzTraP2 26.3.1"}, "notes": ["A carrier's mass is the harmonic mean over directions.", "The distance to the next band is the least at one k-point, among the states within 0.1 eV of the edge.", "The moments are held in their order, which a real crystal may have lost at 300 K. Another order, even of nearly the same energy, can halve or double a heavy mass.", "Values are capped at 50 mₑ. A heavier mass is only rough, and the interpolation's noise can make it far too light.", "Coordinates of k are in the reciprocal axes of the conventional cell.", "The remaining notes are on the crystal's structure and ground state.", "r²SCAN can choose the wrong magnetic order, or give one to a crystal that really has none."], "caution": "Some of these results are doubtful; see the notes after them.", "values": {"electron_mass_mₑ": 5.8, "electron_masses_by_direction_mₑ": {"along a": 2.0, "along c": "over 50", "along b": "over 50"}, "electron_density_of_states_mass_mₑ": 12, "effective_density_of_conduction_states_at_300_K_per_cm3": 1.1e+21, "conduction_bottom_at": "zone-boundary point k = (0.5, 0, 0.5)", "distance_to_the_next_conduction_band_of_its_spin_eV": 0.71, "hole_mass_mₑ": 14, "hole_masses_by_direction_mₑ": {"along c": 7.8, "along b": 12, "along a": "over 50"}, "hole_density_of_states_mass_mₑ": 16, "effective_density_of_valence_states_at_300_K_per_cm3": 1.6e+21, "valence_top_at": "zone-boundary point k = (0.5, 0, 0.5)", "distance_to_the_next_valence_band_of_its_spin_eV": 0.35}, "structure": {"cell": {"a": 7.329, "b": 7.98, "c": 9.96}, "sites": [["Rb", "4e", 0, 0.25, 0.5942], ["Sr", "4a", 0, 0, 0], ["Cu", "4c", 0.25, 0.25, 0.25], ["F", "4e", 0, 0.25, 0.1921], ["F", "4e", 0, 0.25, 0.8747], ["F", "16j", 0.2135, 0.0843, 0.3802]], "relaxed_in": "r²SCAN", "starting_structure": "a calculated one from the Alexandria database"}, "ground_state": {"method": "r²SCAN", "program": "dft", "energy_above_hull_meV_per_atom": 21, "magnetic_order": "antiferromagnetic"}, "notes_on_the_results": {"notes": ["Electrons, whose edge lies at the zone-boundary point k = (0.5, 0, 0.5): 2.00 mₑ along a, 100 along c and 110 along b, with a harmonic mean of 5.77. Their density-of-states mass, with all bands and valleys, is 12.3 mₑ. At the edge's own wavevector, the next band of its spin lies 0.85 eV higher. Among the states within 0.1 eV of the edge, that vertical distance falls to about 0.71 eV.", "Holes, whose edge lies at the zone-boundary point k = (0.5, 0, 0.5): 7.83 mₑ along c, 12.2 along b and 100 along a, with a harmonic mean of 13.6. Their density-of-states mass, with all bands and valleys, is 15.7 mₑ. At the edge's own wavevector, the next band of its spin lies 0.43 eV lower. Among the states within 0.1 eV of the edge, that vertical distance falls to about 0.35 eV.", "The gap of these bands, 1.36 eV, is well under HSE06's, 3.50, but HSE06 can overstate the gaps of such compounds, so either may be the nearer.", "The remaining notes are on the crystal's structure and ground state.", "Without a U, the gap in r²SCAN of a compound with moments on an open d shell can be several times too narrow."], "on_the_method": {"known_error": "We have no test on magnets or on bands as narrow as its electrons' and holes', whose masses depend strongly on the functional, and whose real carriers often hop as small polarons."}}, "run_times": {"this_property": ["r²SCAN single point with band energies, 6 runs (18 atoms, 5×5×5 k-mesh, spin-polarised): from 22 s (bands at 1 k-point) to 46 s (bands at 290 k-points) on 16 vCPUs (Intel Xeon), summing to 3.7 min.", "BoltzTraP2, band interpolation and Boltzmann transport (18 atoms, 6 bands, 570 irreducible k-points): 5 s on 4 vCPUs (Intel Xeon).", "Together these used 60 vCPU-minutes."]}}